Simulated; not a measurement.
{"formula": "PrRe4Si2", "space_group": "Cmmm", "property": "surface energy and work function", "of": {"face": "(1 1 0)", "termination": "Si, with Re at 0.43 Å beneath it as cut"}, "method": {"name": "r²SCAN on a slab", "program": "our DFT code", "known_error": "In our r²SCAN tests, work functions were 0.2 eV too low on average and up to 0.7 (37 faces of 16 crystals), and five elements' mean surface energies within 21% of measurement; compounds' are untested."}, "notes": ["The surface stress is rough: in our test on one face of a metal, it went from 0.8 to 1.9 N/m with the mesh and the thickness.", "The slab is bare and stoichiometric. A learned potential (PET-OMat) chose its cut and starting positions, from which r²SCAN relaxed it. A reconstruction may have been missed, and no other thickness was tried.", "The values leave out spin–orbit coupling.", "The remaining notes are on the crystal's structure and ground state.", "A real form can lie above another if it is made at high pressure or temperature. DFT can also misrank two forms, as r²SCAN puts rutile above anatase, and hcp Co above bcc.", "Pr is calculated as trivalent, with its 4f electrons held in the core, so their moment and levels are left out. Its PAW file is pslibrary's, regenerated with an added f projector that was set by agreement with VASP.", "The ground state's values with spin–orbit coupling are our DFT code's without it, plus the changes that VASP finds in r²SCAN, since our DFT code can't add it with our PAW files that hold 4f electrons in the core."], "caution": "The crystal's structure or ground state is in some doubt; see the notes after the results.", "structure": {"cell": {"a": 4.179, "b": 13.913, "c": 4.148}, "sites": [["Pr", "2a", 0, 0, 0], ["Re", "4i", 0, 0.3027, 0], ["Re", "4j", 0, 0.1925, 0.5], ["Si", "4j", 0, 0.4095, 0.5]], "relaxed_in": "r²SCAN", "starting_structure": "a calculated one from the Materials Project", "slab": {"atoms": 28, "thickness_A": 16.0, "surface_cell": {"a": 4.15, "b": 7.26, "gamma": 90.0}}}, "values": {"surface_energy_J_per_m2": 2.65, "work_function_eV": 4.97, "tensile_surface_stress_averaged_over_directions_N_per_m": 1.3, "outer_atoms_move_out_from_slab_middle_A": {"Si": 0.06}}, "ground_state": {"method": "r²SCAN", "program": "our DFT code", "energy_above_hull_meV_per_atom": 10, "magnetic_order_without_4f_moments": "none"}, "notes_on_the_results": {"notes": ["The cut breaks 19.9 Re–Re (2.55 to 2.94 Å), 13.3 Pr–Si (3.20 Å), 6.6 Pr–Re (3.45 Å), 6.6 Re–Si (2.53 Å) and 3.3 Si–Si (2.52 Å) bonds per nm², for the two new faces together.", "Another cut of this face gives 2.7 J/m².", "The remaining notes are on the crystal's structure and ground state.", "The crystal lies 10 meV per atom above another structure of this formula, one built by analogy with a form of NdRe₄Si₂, in space group Pnnm."]}, "run_times": {"this_property": ["The learned potential PET-OMat, first guess at the structure, which DFT may not use (7 atoms): 11 s on 4 vCPUs (AMD EPYC).", "The learned potential PET-OMat, screening and relaxations of candidate slabs, 3 runs (at most 112 atoms): from 36 s (1 face) to 2.6 min (13 faces) on 16 vCPUs (AMD EPYC), summing to 3.8 min.", "Our DFT code, r²SCAN relaxation in a fixed cell (14 atoms, 81 k-points, cell with vacuum, 5 steps): 68 s on 4 vCPUs (Intel Xeon Platinum 8259CL).", "Our DFT code, r²SCAN relaxation in a fixed cell (28 atoms, 49 k-points, cell with vacuum, 5 steps): 4 s on one H100 GPU.", "Our DFT code, r²SCAN relaxation in a fixed cell, 4 runs (cell with vacuum): from 54 s (28 atoms, 45 k-points, 6 steps) to 2.9 min (56 atoms, 27 k-points, 6 steps) on 16 vCPUs (Intel Xeon), summing to 8.0 min.", "Our DFT code, r²SCAN single point, 4 runs: from 51 s (7 atoms, 1,820 k-points) to 72 s (14 atoms, 10×10×10 k-mesh) on 4 vCPUs, summing to 4.0 min.", "Our DFT code, r²SCAN single point, 8 runs: from 23 s (7 atoms, 1,904 k-points) to 3.2 min (56 atoms, 52 k-points, cell with vacuum) on 16 vCPUs (Intel Xeon), summing to 10 min.", "Together these used 6.2 vCPU-hours and 4 s of an H100.", "These runs were for 6 cuts of its faces together."]}}